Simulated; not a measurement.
{"formula": "CuCr2Se4", "space_group": "Fd-3m", "property": "phonon-limited electrical resistivity", "method": {"name": "Harmonic phonons and their coupling to each spin's electrons by linear response in PBEsol, without spin–orbit coupling, and then the Boltzmann equation with the spins held in the ground state's order, whose result our own script scales to the converged plasma energies", "program": "dft", "known_error": "It leaves out magnons and disorder of the spins, and in our tests it gave 0.24 to 0.79 times the measured resistivities of seven magnets that are ordered at 300 K, and Fe's current a polarisation of 21%, against 77% measured in a film (arXiv:2412.20531)."}, "notes": ["The mesh of phonons stands for a supercell 14 Å wide.", "Magnons and disorder of the spins are left out. They add to the resistivity and mix the two spins' currents, the more so the nearer the ordering temperature is, which isn't calculated here.", "A magnet's phonons are interpolated plainly, with no correction from the mesh for the Fermi surface, which can put λ a fifth or more off.", "These numbers are for spins that are held in order, which can itself make directions differ. If the real crystal orders only below 300 K, or not at all, then at 300 K its current isn't polarised, and any disordered moments may scatter more than the phonons do.", "It's in PBEsol since we don't run r²SCAN's linear response on magnets.", "The remaining notes are on the crystal's structure and ground state.", "Without a U, r²SCAN can turn an insulating sulfide or selenide with moments into a metal, as r²SCAN did GaV₄S₈ in our tests, though most such metals had no gap in HSE06 either.", "r²SCAN can give a metal moments that are too large, or that the real one lacks, and can choose the wrong order."], "caution": "Some of these results are doubtful; see the notes after them.", "structure": {"origin_choice": 2, "cell": {"a": 10.375}, "sites": [["Cu", "8a", 0.125, 0.125, 0.125], ["Cr", "16d", 0.5, 0.5, 0.5], ["Se", "32e", 0.2571, 0.2571, 0.2571]], "relaxed_in": "r²SCAN", "starting_structure": "a measured one from the Crystallography Open Database"}, "values": {"resistivity_300K_microohm_cm": 71, "current_weighted_mean_free_path_300K_nm": null, "size_of_the_currents_spin_polarisation_percent": null, "carriers_by_spin": {"majority": {"plasma_energy_eV": 1.2, "states_at_fermi_level_per_eV_per_atom": 0.23, "electron_phonon_coupling_lambda": 0.48, "transport_electron_phonon_coupling": 0.47}, "minority": {"plasma_energy_eV": 1.0, "states_at_fermi_level_per_eV_per_atom": 0.049, "electron_phonon_coupling_lambda": 0.086, "transport_electron_phonon_coupling": 0.086}}}, "measured": ["The measured Curie temperature is 430 K (quoted by Bordács et al., arXiv:0907.5087, 2009).", "The measured resistivity is about 300 μΩ cm, at room temperature, on a single crystal (quoted by Bettinger et al., 2008).", "A measured resistivity includes scattering by defects, and in a magnet by spins.", "Measured: resistivity 100 μΩ cm (spinel, 298 K).", "Measured: resistivity 280 μΩ cm (polycrystal, 295 K, van der Pauw)."], "ground_state": {"method": "r²SCAN", "program": "dft", "energy_above_hull_meV_per_atom": 0, "magnetic_order": "ferromagnetic"}, "notes_on_the_results": {"notes": ["The values aren't for the structure given, but for the one to which it relaxes again in PBEsol, where its volume is 4.5% smaller. The moments within its atoms' spheres are 12% below the ground state's, and its net moment is 5.12 μB per formula unit, against the ground state's 5.26.", "The mean free path, weighted by the current, comes out at 18.4 nm.", "The current is shared between the spins by Ziman's formula, as if only phonons scattered, and no collision flipped a spin. Its polarisation is then −60%.", "One spin has only small pockets, whose carriers have few states of that spin to scatter to. By Ziman's formula they carry 80% of the current and give 98% of the mean free path, and the other spin's own path is 1.93 nm. Such pockets depend much on the functional, and collisions that flip a spin would shorten their carriers' paths most. The resistivity rests on them too, and may be far too low. So the mean free path and the polarisation aren't among the values.", "Any mean free path isn't scaled to the converged plasma energies, and its convergence wasn't checked. With an eighth of the points on the mesh for the Fermi surface, the resistivity differs by 15%. For any spin that carries much of the current, the full mesh's density of states is within 3% of the converged one. The phonons' own mesh wasn't refined."]}, "run_times": {"this_property": ["PBEsol single point, 2 runs (14 atoms, spin-polarised): 9 s (3×3×3 k-mesh) and 22 s (7×7×7 k-mesh) on 4 vCPUs (AMD EPYC).", "PBEsol relaxation (14 atoms, 5×5×5 k-mesh, spin-polarised, 5 steps): 14 s on 16 vCPUs (AMD EPYC).", "PBEsol DFPT electron–phonon coupling with its ground state and Boltzmann resistivity (14 atoms, 4×4×4 k-mesh, 2×2×2 q-mesh, 12×12×12 fine k- and q-mesh, spin-polarised): 1.8 h on 60 vCPUs (Intel Xeon).", "Together these used 108 vCPU-hours."]}}